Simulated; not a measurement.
{"formula": "Pr2ThS5", "space_group": "Pnma", "property": "electronic permittivity and Born charges", "method": {"name": "HSE06 perturbation theory, with the ions held, on the structure from r²SCAN", "program": "our DFT code", "known_error": "In our tests of HSE06 on 19 crystals without moments, the electronic permittivity was typically 2% from the measured one, and at worst 35% too low, but no tested crystal had 4f in the core."}, "notes": ["The indices and the reflectance, at normal incidence, hold well below the gap and above the vibrations, and the polarisability is by Clausius and Mossotti's relation. A single permittivity is a mean over directions, and the single index and the reflectance follow from the mean electronic permittivity. The principal indices are listed lowest first, and the birefringence is their spread.", "Tensors have x along a and y in the plane of a and b, and a Born tensor is that of the atom at its site's listed position, with a row for each direction of the field. An element's sites are numbered in the structure's order.", "The structure's stability wasn't tested in HSE06.", "The values leave out spin–orbit coupling.", "The remaining notes are on the crystal's structure and ground state.", "Pr is calculated as trivalent, with its 4f electrons held in the core, so their moment and levels are left out. Its PAW file is pslibrary's, regenerated with an added f projector that was set by agreement with VASP.", "The gap in r²SCAN is typically 20 to 30% too narrow, by our tests.", "The ground state's values with spin–orbit coupling are our DFT code's without it, plus the changes that VASP finds in r²SCAN, since our DFT code can't add it with our PAW files that hold 4f electrons in the core."], "caution": "Some of these results are doubtful; see the notes after them.", "structure": {"cell": {"a": 12.16, "b": 8.294, "c": 7.618}, "sites": [["Pr", "8d", 0.1777, 0.0001, 0.0191], ["Th", "4c", 0.4913, 0.25, 0.0741], ["S", "4c", 0.2157, 0.25, 0.3005], ["S", "4c", 0.3138, 0.25, 0.8279], ["S", "4c", 0.4985, 0.25, 0.4566], ["S", "8d", 0.0996, 0.0415, 0.661]], "relaxed_in": "r²SCAN", "starting_structure": "a calculated one from the Materials Project"}, "values": {"electronic_permittivity": 6.9, "refractive_index": 2.63, "principal_refractive_indices": [2.608, 2.631, 2.639], "birefringence": 0.031, "reflectance_below_the_gap": 0.201, "electronic_polarisability_Å3_per_formula_unit": 30.4, "electronic_permittivity_tensor": [[6.92, 0, 0], [0, 6.96, 0], [0, 0, 6.8]], "born_charges_e": [{"site": "Pr", "mean": 4.09, "tensor": [[4.0, -0.09, 0.3], [0.09, 4.19, 0.22], [0.12, 0.26, 4.06]]}, {"site": "Th", "mean": 5.23, "tensor": [[5.35, 0, -0.17], [0, 5.57, 0], [0.19, 0, 4.76]]}, {"site": "S1", "mean": -2.75, "tensor": [[-2.78, 0, -0.18], [0, -2.86, 0], [0.1, 0, -2.6]]}, {"site": "S2", "mean": -2.7, "tensor": [[-2.39, 0, -0.18], [0, -2.75, 0], [-0.28, 0, -2.96]]}, {"site": "S3", "mean": -2.66, "tensor": [[-3.01, 0, 0.02], [0, -2.71, 0], [-0.05, 0, -2.27]]}, {"site": "S4", "mean": -2.64, "tensor": [[-2.59, 0.04, -0.56], [0.05, -2.81, 0.45], [-0.44, 0.35, -2.53]]}]}, "ground_state": {"method": "r²SCAN", "program": "our DFT code", "energy_above_hull_meV_per_atom": 0, "magnetic_order_without_4f_moments": "none"}, "notes_on_the_results": {"notes": ["The field's k-mesh was a little too coarse. So HSE06's response is corrected by two thirds of the change that r²SCAN shows from that mesh to a converged one, since HSE06's electronic permittivity changed by about that share in our tests. Uncorrected, the mean electronic permittivity is 6.74."]}, "run_times": {"this_property": ["Our DFT code, HSE06 single point (32 atoms, 8 k-points): 4.0 min on 16 vCPUs (AMD EPYC).", "Our DFT code, HSE06 DFPT permittivity and Born charges with their ground state (32 atoms, 8 k-points): 25 min on 32 vCPUs (Intel Xeon).", "Our DFT code, r²SCAN DFPT permittivity and Born charges with their ground state, 2 runs (32 atoms): 2.2 min (8 k-points) and 8.3 min (24 k-points, 144-point k-mesh for the field's response in a reduced basis) on 16 vCPUs (Intel Xeon).", "Together these used 17 vCPU-hours."]}}